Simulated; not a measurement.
{"material": "amorphous SiO₂/largely crystalline HfO₂ with an oxide layer of 50% B and 50% Y", "family": "dipole layers between amorphous silica and largely crystalline hafnia", "design": {"dopant": "B", "codopant": "Y", "share": 50}, "added_cations_1e14_per_cm2": {"B": 3.63, "Y": 3.63}, "method": "Learned potentials made this structure. NEP89 quenched the two films, and PET-MAD relaxed them, and then, with every mass set to 25 u, melted the middle of the stack at 5000 K, held it at 3200 K for 4.5 ps, cooled it to 1400 K in 9 ps and then to 100 K, and relaxed it. r²SCAN at 500 eV (PAW, Γ point, dipole correction) then relaxed it for up to 12 steps, towards 0.12 eV/Å. Atoms tagged 0 stayed where the potentials put them, and those tagged 2 moved as one body. The undoped stacks' and crystalline oxides' values were calculated beforehand in the DFT code, with the same PAW files. A threshold shift is the vacuum step of a blank, which is the same stack with a layer of HfO₂, less this stack's.", "check_against_measurements": "This method missed its check: for six elements, differences between mean shifts were 0.32 V off, where 0.25 was allowed and predicting no change gives 0.44. That supports a large change's direction, and not its size. The other quantities are unchecked. No measured shift was compared for B. Measured with Y alone, in other stacks: −0.14 V for 0.1 nm of its oxide, and −0.22 V for 0.7 nm (Zheng et al., IEEE Transactions on Electron Devices, 2022).", "limits": "There is no silicon channel, gate metal or fixed charge, and the layer was put at the interface by hand. The potentials have no explicit long-range electrostatics. PET-MAD's energies favour large dipoles more than r²SCAN's do, so it probably exaggerates differences between layers. The slab's free faces can set its gap. The melt's height is fixed by an assumed volume for each oxide, which the added thickness mostly repeats.", "note": "This is one small glass. Its step scatters from glass to glass by 0.6 to 1.2 V, depending on the layer, so only the mean of many is a prediction. A state's shares are as the DFT code divides it among the atoms, and another division would give other shares.", "zero_of_the_shifts": "The blank only adds HfO₂ to HfO₂, which should shift nothing, yet its vacuum step lies 0.26 ± 0.05 V from that of the stack with no layer, for an unknown cause. So the zero of these shifts is unsure by about that much, and those from the blank were mostly more negative than the measured ones. This layer's mean shift is negative from the blank and positive from the stack with no layer, so the calculation doesn't show which way it moves a threshold.", "threshold_shift_of_all_cells_V": {"mean": -0.194, "standard_error": 0.08, "cells": 128, "mean_from_the_stack_with_no_layer": 0.071}, "r2SCAN": {"vacuum_step_hafnia_less_silica_eV": -1.281, "slab_gap_eV": 3.934, "highest_filled_state_shares": {"O": 0.95, "Si": 0.04, "Hf": 0.0, "B": 0.0, "Y": 0.0}, "lowest_empty_state_shares": {"O": 0.42, "Si": 0.0, "Hf": 0.58, "B": 0.0, "Y": 0.0}, "threshold_shift_V": -0.541, "largest_force_left_eV_per_angstrom": 0.18, "dopants": {"B": {"effective_coordination_number": 3.04, "oxygen_bond_angstrom": 1.387, "share_of_its_oxygens_on_Si": 0.09, "share_of_its_oxygens_on_Hf": 0.55}, "Y": {"effective_coordination_number": 4.28, "oxygen_bond_angstrom": 2.223, "share_of_its_oxygens_on_Si": 0.53, "share_of_its_oxygens_on_Hf": 0.35}}, "Si_O_Si_bridges": 43, "oxygens_on_one_Si": 12, "O_O_bonds": 0}, "structure_from_the_learned_potentials": {"cell_angstrom": [10.5, 10.5, 29.0], "elements": "O O Si O O O O O O Si Si Si Si O O Si O Si O O O Si Si O O Si O O Si O O O O Si O Si Si O O Si O O O O O O O O Si O O O Si O O O O Si Si Si Si O Si Si O O O O O Si O O Hf O O Hf O Hf Hf O O O Hf Hf O O Hf O Hf O Hf O O O Hf O Hf O O O O O Hf O O O O O O O O O O O O O O O O Hf O O Hf Hf O O O Hf O O Hf Hf O O O Hf O O Hf Hf O Hf Hf Hf O O B B O O Y O Y B B O O Y O Y O O O O", "tags": "11001001010010001110111011101010100111100110100101100101011000010011101021212121212121112222221211111221222211121111211111121122221122221221212211111111111111111111", "positions_angstrom": [[1.399, 0.568, 12.066], [4.483, 8.513, 9.94], [0.344, 5.976, 6.217], [9.718, 9.804, 5.406], [5.04, 1.767, 10.197], [4.152, 6.838, 7.904], [7.251, 0.693, 5.29], [0.285, 5.562, 10.068], [0.529, 8.757, 7.525], [6.154, 0.814, 10.888], [0.458, 9.596, 8.897], [3.5, 6.407, 6.477], [2.596, 4.43, 13.512], [6.832, 5.11, 6.767], [0.654, 3.058, 7.949], [5.507, 4.121, 6.636], [6.925, 10.423, 9.755], [9.516, 8.528, 11.287], [8.151, 5.675, 9.176], [6.113, 8.684, 7.91], [1.124, 2.466, 10.447], [5.39, 3.33, 9.756], [9.217, 5.581, 10.424], [4.323, 5.068, 6.02], [0.6, 8.508, 11.972], [1.8, 9.644, 11.482], [1.789, 3.482, 12.416], [5.189, 3.599, 8.144], [0.182, 2.063, 9.204], [5.562, 2.706, 5.764], [0.013, 3.215, 16.327], [8.28, 10.356, 7.494], [5.354, 10.253, 11.824], [6.818, 10.139, 8.177], [4.544, 0.043, 5.374], [0.734, 2.086, 12.385], [1.262, 2.846, 15.351], [5.534, 7.689, 12.31], [9.704, 9.1, 9.797], [5.759, 1.071, 5.927], [3.595, 9.379, 7.524], [2.447, 5.924, 12.904], [6.959, 3.397, 10.153], [9.48, 6.137, 7.147], [0.782, 1.971, 14.082], [8.721, 3.647, 7.498], [3.735, 7.748, 5.515], [1.752, 9.416, 9.89], [0.486, 8.895, 5.89], [9.155, 2.136, 9.7], [8.94, 6.988, 11.317], [1.92, 6.02, 6.695], [4.563, 8.34, 8.328], [8.819, 4.35, 11.389], [1.916, 9.595, 5.446], [4.225, 4.259, 10.389], [0.292, 7.362, 5.321], [4.682, 8.785, 11.542], [2.578, 8.896, 16.107], [8.717, 0.44, 6.022], [3.476, 9.358, 5.896], [0.119, 4.393, 5.739], [10.071, 3.192, 6.733], [8.347, 2.767, 11.036], [9.642, 1.796, 6.02], [0.574, 0.648, 8.521], [3.108, 8.932, 12.118], [1.517, 8.881, 14.883], [2.503, 2.158, 16.106], [8.234, 5.179, 7.634], [8.61, 9.281, 12.316], [5.866, 0.78, 7.523], [6.539, 5.848, 22.183], [7.047, 9.34, 14.571], [4.79, 6.962, 21.892], [6.755, 1.423, 18.006], [6.537, 4.475, 23.655], [4.588, 4.307, 19.618], [1.291, 3.184, 23.283], [3.194, 5.68, 20.173], [3.041, 4.476, 23.654], [6.191, 2.971, 14.282], [8.29, 8.435, 23.279], [2.899, 1.489, 17.896], [1.292, 9.69, 21.696], [7.289, 1.594, 11.805], [8.011, 4.187, 19.49], [10.048, 0.231, 20.141], [3.038, 5.848, 22.18], [3.039, 9.725, 23.655], [10.04, 0.602, 22.179], [10.04, 4.478, 23.656], [3.04, 2.034, 23.71], [6.54, 7.284, 23.708], [1.282, 9.808, 19.457], [1.291, 4.439, 21.699], [6.491, 6.624, 18.174], [10.201, 6.596, 14.252], [6.161, 3.206, 18.904], [6.591, 0.064, 19.916], [6.175, 0.647, 16.188], [8.288, 4.44, 21.7], [8.29, 3.184, 23.283], [6.496, 5.6, 20.028], [10.04, 2.036, 23.707], [3.039, 7.284, 23.706], [4.79, 1.713, 21.892], [10.04, 7.287, 23.707], [9.621, 2.2, 12.208], [9.806, 5.963, 19.698], [4.057, 3.802, 13.659], [8.288, 9.689, 21.695], [8.129, 7.672, 18.968], [4.63, 5.738, 18.106], [3.273, 3.086, 18.92], [2.989, 0.391, 20.009], [8.289, 6.964, 21.891], [0.956, 1.129, 18.354], [4.0, 9.331, 15.448], [1.251, 7.413, 13.63], [1.727, 4.36, 14.88], [8.31, 2.221, 19.234], [5.802, 9.204, 16.076], [6.539, 0.599, 22.182], [8.118, 2.208, 16.536], [5.63, 8.556, 18.155], [10.039, 9.728, 23.649], [1.291, 8.435, 23.279], [4.789, 9.686, 21.698], [1.291, 1.716, 21.892], [8.483, 9.591, 19.587], [9.71, 1.988, 17.824], [4.791, 4.437, 21.697], [6.54, 2.034, 23.709], [6.54, 9.726, 23.654], [4.79, 8.432, 23.281], [10.341, 8.375, 19.19], [8.289, 1.715, 21.891], [3.039, 0.599, 22.183], [2.805, 6.626, 18.434], [1.289, 6.964, 21.89], [4.642, 9.697, 19.564], [10.039, 5.85, 22.183], [4.791, 3.183, 23.281], [8.458, 0.095, 17.895], [4.754, 0.677, 18.198], [6.416, 5.923, 15.294], [5.262, 3.918, 14.334], [2.969, 8.367, 19.459], [7.621, 5.855, 14.676], [7.412, 1.298, 14.512], [10.04, 3.827, 18.892], [9.458, 5.407, 15.963], [0.15, 5.054, 18.991], [9.56, 7.244, 18.681], [9.78, 6.892, 17.373], [2.27, 9.846, 17.399], [2.117, 4.431, 10.394], [5.373, 5.095, 15.084], [7.461, 7.682, 13.226], [1.261, 5.391, 18.351], [6.224, 7.038, 16.141], [2.681, 7.354, 16.585], [7.776, 5.142, 17.704]]}, "structure_after_r2SCAN": {"cell_angstrom": [10.5, 10.5, 29.0], "elements": "O O Si O O O O O O Si Si Si Si O O Si O Si O O O Si Si O O Si O O Si O O O O Si O Si Si O O Si O O O O O O O O Si O O O Si O O O O Si Si Si Si O Si Si O O O O O Si O O Hf O O Hf O Hf Hf O O O Hf Hf O O Hf O Hf O Hf O O O Hf O Hf O O O O O Hf O O O O O O O O O O O O O O O O Hf O O Hf Hf O O O Hf O O Hf Hf O O O Hf O O Hf Hf O Hf Hf Hf O O B B O O Y O Y B B O O Y O Y O O O O", "tags": "11001001010010001110111011101010100111100110100101100101011000010011101021212121212121112222221211111221222211121111211111121122221122221221212211111111111111111111", "positions_angstrom": [[1.309, 0.51, 11.892], [4.479, 8.53, 9.929], [0.344, 5.976, 6.217], [9.718, 9.804, 5.406], [5.003, 1.721, 10.152], [4.152, 6.838, 7.904], [7.251, 0.693, 5.29], [0.235, 5.53, 9.974], [0.529, 8.757, 7.525], [6.11, 0.78, 10.86], [0.458, 9.596, 8.897], [3.5, 6.407, 6.477], [2.12, 4.422, 13.565], [6.832, 5.11, 6.767], [0.654, 3.058, 7.949], [5.507, 4.121, 6.636], [6.914, 10.397, 9.756], [9.47, 8.531, 11.277], [8.102, 5.668, 9.164], [6.113, 8.684, 7.91], [1.07, 2.423, 10.41], [5.339, 3.299, 9.75], [9.185, 5.564, 10.389], [4.323, 5.068, 6.02], [0.545, 8.457, 11.979], [1.766, 9.556, 11.455], [1.436, 3.621, 12.304], [5.189, 3.599, 8.144], [0.12, 2.047, 9.168], [5.562, 2.706, 5.764], [-0.54, 2.778, 16.051], [8.28, 10.356, 7.494], [5.356, 10.227, 11.849], [6.818, 10.139, 8.177], [4.544, 0.043, 5.374], [0.638, 2.039, 12.205], [0.852, 2.639, 15.228], [5.512, 7.624, 12.252], [9.679, 9.164, 9.812], [5.759, 1.071, 5.927], [3.595, 9.379, 7.524], [2.144, 5.981, 13.174], [6.898, 3.393, 10.166], [9.48, 6.137, 7.147], [0.755, 1.816, 13.87], [8.721, 3.647, 7.498], [3.735, 7.748, 5.515], [1.737, 9.292, 9.86], [0.486, 8.895, 5.89], [9.088, 2.145, 9.623], [8.928, 6.976, 11.254], [1.92, 6.02, 6.695], [4.563, 8.34, 8.328], [8.779, 4.342, 11.361], [1.916, 9.595, 5.446], [4.147, 4.19, 10.384], [0.292, 7.362, 5.321], [4.662, 8.754, 11.539], [2.2, 8.679, 15.942], [8.717, 0.44, 6.022], [3.476, 9.358, 5.896], [0.119, 4.393, 5.739], [10.071, 3.192, 6.733], [8.291, 2.753, 10.998], [9.642, 1.796, 6.02], [0.574, 0.648, 8.521], [3.102, 8.931, 12.095], [1.088, 9.073, 14.829], [2.076, 2.1, 16.106], [8.234, 5.179, 7.634], [8.53, 9.207, 12.333], [5.866, 0.78, 7.523], [5.86, 5.447, 21.91], [6.794, 9.1, 14.485], [4.111, 6.56, 21.619], [6.116, 1.082, 17.756], [5.858, 4.074, 23.382], [3.947, 3.977, 19.358], [0.612, 2.783, 23.01], [2.502, 5.325, 19.867], [2.362, 4.074, 23.38], [5.602, 2.604, 14.069], [7.611, 8.033, 23.006], [2.276, 1.183, 17.803], [0.614, 9.288, 21.423], [7.216, 1.576, 11.778], [7.388, 3.799, 19.22], [9.38, -0.137, 19.852], [2.36, 5.447, 21.907], [2.36, 9.324, 23.382], [9.361, 0.2, 21.906], [9.361, 4.077, 23.382], [2.361, 1.633, 23.436], [5.861, 6.883, 23.434], [0.628, 9.392, 19.246], [0.612, 4.038, 21.426], [5.893, 6.234, 17.909], [9.706, 6.659, 14.156], [5.531, 2.878, 18.645], [5.931, -0.329, 19.681], [5.484, 0.314, 15.955], [7.609, 4.038, 21.427], [7.611, 2.783, 23.009], [5.846, 5.232, 19.761], [9.361, 1.635, 23.434], [2.36, 6.883, 23.432], [4.111, 1.312, 21.619], [9.361, 6.886, 23.434], [9.532, 2.147, 12.077], [9.203, 5.552, 19.43], [3.48, 3.621, 13.784], [7.609, 9.288, 21.422], [7.504, 7.266, 18.74], [3.98, 5.413, 17.81], [2.578, 2.711, 18.94], [2.297, 0.01, 19.777], [7.61, 6.563, 21.618], [0.311, 0.558, 17.926], [3.642, 8.717, 15.199], [0.88, 7.417, 13.785], [1.092, 4.248, 14.843], [7.688, 1.836, 18.946], [5.437, 8.848, 15.869], [5.86, 0.197, 21.909], [7.544, 1.795, 16.27], [5.036, 8.198, 17.903], [9.36, 9.326, 23.375], [0.612, 8.033, 23.006], [4.11, 9.285, 21.425], [0.612, 1.315, 21.619], [7.811, 9.201, 19.327], [9.098, 1.583, 17.538], [4.112, 4.036, 21.424], [5.862, 1.633, 23.435], [5.861, 9.324, 23.381], [4.111, 8.031, 23.008], [9.706, 7.985, 18.946], [7.61, 1.314, 21.618], [2.36, 0.198, 21.91], [2.155, 6.266, 18.127], [0.61, 6.563, 21.617], [3.965, 9.346, 19.242], [9.36, 5.448, 21.91], [4.112, 2.782, 23.008], [7.72, -0.347, 17.623], [4.159, 0.482, 18.091], [6.115, 5.584, 15.081], [4.773, 3.612, 14.27], [2.281, 7.941, 19.235], [7.297, 5.484, 14.435], [6.846, 0.941, 14.276], [9.441, 3.412, 18.616], [9.128, 5.1, 15.675], [-0.465, 4.649, 18.702], [8.925, 6.86, 18.441], [9.145, 6.542, 17.13], [2.175, 9.528, 17.318], [2.044, 4.387, 10.266], [5.064, 4.752, 15.019], [7.451, 7.483, 13.183], [0.609, 5.006, 17.993], [5.929, 6.73, 15.893], [1.857, 7.094, 16.241], [7.189, 4.762, 17.468]]}, "run_times": ["melt and quench of 2 cells with the learned potential PET-MAD, 64 runs (164 atoms): 2,114 to 5,485 s each on 4 vCPUs (AMD EPYC, Intel Xeon).", "r²SCAN relaxation, 128 runs (164 atoms): 118 to 1,173 s each on 16 vCPUs (AMD EPYC, Intel Xeon).", "HSE06 single point, 4 runs (164 atoms): 602 to 1,145 s each on 16 vCPUs (Intel Xeon)."]}